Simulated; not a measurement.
{"formula": "SrCo2Sn8", "space_group": "Cccm", "property": "Bader charges", "method": {"name": "r²SCAN, with Bader's analysis of the density", "program": "our DFT code", "known_error": "In our tests on over 100 crystals, our DFT code's and VASP's mean charges of an element differed by 0.01 e in the median, and by about 0.3 e at most, in perchlorates, where our DFT code's match a calculation with all the electrons."}, "notes": ["Sites are numbered by element in the order of the structure's list, and are given only where an element's atoms differ by 0.05 e or more.", "A Bader charge is not an oxidation state: in a salt it's usually smaller, and in an alloy it also counts how the atoms share the space.", "Our own script averages the atoms' charges, and gives any maximum of the density on a bond between two like atoms of a non-metal or metalloid to those atoms.", "Electrons between the atoms, as in an electride, count as an atom's unless the density has a maximum there.", "The values leave out spin–orbit coupling.", "The remaining notes are on the crystal's structure and ground state.", "r²SCAN puts the magnetic metals Cr, Fe and Co too low in energy beside many of their compounds, so one that has been made can seem unstable, most of all where that element is among its competing phases. r²SCAN puts grey tin, the reference for Sn, about 0.1 eV per atom too far below white tin, the metal (against the real difference in Mehl et al., arXiv:2010.07168). So a metal's formation energy can be about 0.1 eV too high for each Sn atom, as our fit to measured intermetallics also finds, with a wide scatter. That changes its energy above the hull only where elemental Sn is a competing phase."], "structure": {"cell": {"a": 10.148, "b": 15.12, "c": 13.883}, "sites": [["Sr", "8l", 0.0514, 0.1639, 0], ["Co", "16m", 0.0768, 0.3549, 0.3293], ["Sn", "4a", 0, 0, 0.25], ["Sn", "4b", 0, 0.5, 0.25], ["Sn", "8h", 0, 0.208, 0.25], ["Sn", "8k", 0.25, 0.25, 0.3942], ["Sn", "8l", 0.0126, 0.5958, 0], ["Sn", "16m", 0.1893, 0.3495, 0.1617], ["Sn", "16m", 0.2302, 0.0429, 0.3874]], "relaxed_in": "r²SCAN", "starting_structure": "a calculated one from the Materials Cloud three-dimensional crystals database, as copied in the data set Massive Atomic Diversity"}, "values": {"mean_charges_e": {"Sr": 1.41, "Co": -0.51, "Sn": -0.05}, "charges_of_unlike_sites_e": {"Sn1": 0.08, "Sn2": 0.32, "Sn3": -0.13, "Sn4": -0.03, "Sn5": 0.06, "Sn6": -0.11, "Sn7": -0.13}, "mean_basin_volumes_Å3": {"Sr": 21.7, "Co": 14.4, "Sn": 27.0}}, "ground_state": {"method": "r²SCAN", "program": "our DFT code", "energy_above_hull_meV_per_atom": 51, "magnetic_order": "none"}, "run_times": {"this_property": ["Our DFT code, r²SCAN single point with Bader charges (44 atoms, 96 k-points): 2.1 min on 16 vCPUs (AMD EPYC)."]}}